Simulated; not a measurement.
{"formula": "NaTlAgCl3", "space_group": "P2_1/m", "property": "electric field gradients and quadrupole couplings", "method": {"name": "r²SCAN+rVV10", "program": "dft", "known_error": "In our tests on 74 crystals, 83 quadrupole couplings of various elements lay typically 10% from the measured ones, and within 25% four times in five, though small ones can be far off."}, "notes": ["The gradients are for atoms at rest. Vzz is the tensor's principal value of largest size. A coupling is the size of eQVzz/h, for the isotope's tabulated quadrupole moment Q (Stone, IAEA, INDC(NDS)-0833, 2021). A site's number counts its element's sites in the structure's order.", "Spin–orbit coupling is left out, which can move the gradients at and beside Tl. In our tests it moved some heavy elements' by next to nothing, and Bi's in Bi₂Se₃ by over half.", "We haven't compared a gradient at Tl with measurement, so the known error doesn't cover it.", "The remaining notes are on the crystal's structure and ground state.", "r²SCAN+rVV10 puts Cu's and Ag's filled d levels too high, so such a compound's gap is typically 1 to 2 eV too narrow, and can close."], "structure": {"cell": {"a": 8.182, "b": 4.175, "c": 9.247, "beta": 103.58}, "sites": [["Na", "2e", 0.1609, 0.25, 0.1369], ["Tl", "2e", 0.7058, 0.25, 0.2333], ["Ag", "2e", 0.5808, 0.25, 0.5994], ["Cl", "2e", 0.0528, 0.25, 0.8358], ["Cl", "2e", 0.2541, 0.25, 0.4599], ["Cl", "2e", 0.6112, 0.25, 0.8792]], "relaxed_in": "r²SCAN+rVV10", "starting_structure": "a calculated one from the Alexandria database"}, "values": {"sites": {"Na": {"Vzz_1e21_V_per_m2": 0.28, "asymmetry": 0.56, "isotope": "23Na", "quadrupole_coupling_size_MHz": 0.701, "highest_NQR_line_MHz": 0.368}, "Tl": {"Vzz_1e21_V_per_m2": 6.05, "asymmetry": 0.47}, "Ag": {"Vzz_1e21_V_per_m2": -2.19, "asymmetry": 0.29}, "Cl1": {"Vzz_1e21_V_per_m2": -3.1, "asymmetry": 0.21, "Vzz_axis": "towards a neighbouring Na", "isotope": "35Cl", "quadrupole_coupling_size_MHz": 6.12, "highest_NQR_line_MHz": 3.08}, "Cl2": {"Vzz_1e21_V_per_m2": -5.83, "asymmetry": 0.65, "Vzz_axis": "towards a neighbouring Na", "isotope": "35Cl", "quadrupole_coupling_size_MHz": 11.5, "highest_NQR_line_MHz": 6.16}, "Cl3": {"Vzz_1e21_V_per_m2": 7.28, "asymmetry": 0.1, "Vzz_axis": "towards a neighbouring Ag", "isotope": "35Cl", "quadrupole_coupling_size_MHz": 14.4, "highest_NQR_line_MHz": 7.2}}}, "ground_state": {"method": "r²SCAN+rVV10", "program": "dft", "energy_above_hull_meV_per_atom": 50, "magnetic_order": "none"}, "notes_on_the_results": {"notes": ["By Löwdin's projections, Cl1's p orbital along the axis of Vzz holds 1.93 electrons, and the two across it 1.85 each on average; Cl2's p orbital along the axis of Vzz holds 1.89 electrons, and the two across it 1.83 each on average; Cl3's p orbital along the axis of Vzz holds 1.79 electrons, and the two across it 1.89 each on average. These counts move charge from anions to cations, so they compare only between sites with like neighbours, and to about 0.03 electron. In our tests an imbalance of under 0.2 electron followed the gradient poorly."]}, "run_times": {"this_property": ["r²SCAN+rVV10 single point with electric field gradients (12 atoms, 140 k-points): 5 s on 16 vCPUs (AMD EPYC).", "r²SCAN+rVV10 single point (12 atoms, 140 k-points): 16 s on 16 vCPUs (Intel Xeon).", "Together these used 5.6 vCPU-minutes."]}}